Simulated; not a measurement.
{"formula": "C2H3KN8O2", "space_group": "P-1", "property": "refractive index and optical absorption", "method": {"name": "r²SCAN+rVV10 by independent particles, moved to HSE06's gap, without excitons, local fields, phonons or spin–orbit coupling", "program": "dft", "known_error": "In our tests on 54 crystals with direct gaps over 1.2 eV, it missed the refractive index measured below the gap by 3% on average, while Abbe numbers were about a quarter too high, and absorption near the edge was often only half the measured."}, "notes": ["Local fields, which are strong in a molecule or a molecular ion, would lower the index most along its bonds, and can halve the birefringence, though they hardly changed a carbonate's.", "The onsets share the error of HSE06's gap. In our tests on 150 semiconductors to which it gave 1 to 4 eV, HSE06 missed the measured gap by 0.3 eV on average, and was up to about 1 eV too narrow in ionic ones.", "Coordinates of k are in the reciprocal axes of the conventional cell.", "The remaining notes are on the crystal's structure and ground state.", "The gap in r²SCAN+rVV10 is typically 20 to 30% too narrow, by our tests."], "caution": "The crystal's structure or ground state is in some doubt; see the notes after the results.", "values": {"refractive_index_at_long_wavelengths": 1.8, "electronic_permittivity": 3.25, "refractive_index_at_589_nm": 1.87, "refractive_index_at_589_nm_by_polarisation": {"at 26° from b": 1.47, "at 41° from a": 1.89, "at 8° from c": 2.17}, "birefringence_at_long_wavelengths": 0.594, "birefringence_at_589_nm": 0.706, "abbe_number": 15, "onset_of_direct_absorption_at_1_per_μm_eV": 3.69, "onset_above_band_gap_eV": 0.0, "onset_of_direct_absorption_at_10_per_μm_eV": 3.75, "direct_absorption_at_589_nm_per_μm": 0, "efficiency_of_an_ideal_solar_cell_0.5_μm_thick_by_direct_absorption_percent": 0.6}, "structure": {"cell": {"a": 4.584, "b": 6.789, "c": 11.375, "alpha": 83.32, "beta": 86.68, "gamma": 74.77}, "sites": [["K", "2i", 0.0827, 0.2133, 0.1132], ["C", "2i", 0.411, 0.7886, 0.5309], ["C", "2i", 0.4933, 0.2531, 0.6771], ["O", "2i", 0.2426, 0.3794, 0.8863], ["O", "2i", 0.3624, 0.8191, 0.0261], ["N", "2i", 0.2197, 0.3715, 0.6593], ["N", "2i", 0.2294, 0.8797, 0.616], ["N", "2i", 0.3312, 0.3339, 0.4262], ["N", "2i", 0.3304, 0.8239, 0.4141], ["N", "2i", 0.3581, 0.3183, 0.3092], ["N", "2i", 0.364, 0.8109, 0.2178], ["N", "2i", 0.3823, 0.808, 0.7156], ["N", "2i", 0.4981, 0.2544, 0.8805], ["H", "2i", 0.0889, 0.4284, 0.7281], ["H", "2i", 0.1218, 0.9282, 0.3951], ["H", "2i", 0.1439, 0.4061, 0.5751]], "relaxed_in": "r²SCAN+rVV10", "starting_structure": "a measured one from the Crystallography Open Database"}, "ground_state": {"method": "r²SCAN+rVV10", "program": "dft", "energy_above_hull_meV_per_atom": 365, "magnetic_order": "none"}, "notes_on_the_results": {"notes": ["Every transition is moved up by 0.86 eV, which makes the least direct gap 3.69 eV, as in HSE06. That is also its band gap.", "The transition across r²SCAN+rVV10's least direct gap, at the zone-boundary point k = (0.5, 0, 0.5), is allowed: its Kane energy 2|p|²/m is 1.16 eV, as a mean over polarisations.", "Some polarisation reaches 1 per μm at 3.69 eV, and at 3.92 eV all of them do, a spread of 0.24 eV. The first polarisation lies at 17° from c and the last at 20° from a, 90° apart.", "Up to 11 eV, the mean ε₂, smoothed, has 5 peaks, of which the lowest in energy and the most prominent are 5.4 at 4.1 eV, 2.0 at 5.1 eV, 2.9 at 6.1 eV and 2.6 at 7.6 eV.", "The remaining notes are on the crystal's structure and ground state.", "Its volume ends 5% smaller than in the measured structure from which it began."]}, "run_times": {"this_property": ["HSE06 single point with band energies (32 atoms, 30 k-points, bands at 6 k-points): 29 s on 16 vCPUs (AMD EPYC).", "r²SCAN+rVV10 single point with independent-particle optics, 2 runs (32 atoms, 48 k-points): 16 s (1 k-point for the optics, 46 empty bands) and 5.0 min (81 empty bands) on 16 vCPUs (AMD EPYC).", "Together these used 93 vCPU-minutes."]}}